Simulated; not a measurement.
{"formula": "CaAuIn", "space_group": "P6_3/mmc", "property": "plasma frequency and Fermi velocity", "method": {"name": "r²SCAN", "program": "The DFT code and BoltzTraP2 26.3.1", "known_error": "In our tests on 28 metals, its plasma frequencies missed the measured ones by 13% in the median and were mostly too high, most of all in the magnets Fe and FeSn, at 1.7 and 2.6 times the measured."}, "notes": ["BoltzTraP2 interpolated the bands from 750 irreducible k-points. The sums over the Fermi surface are at 300 K, without spin–orbit coupling. The plasma frequency is Drude's, unscreened. All electrons are taken to have one mean free path λ, which isn't calculated. Correlations that make electrons heavier are left out."], "values": {"plasma_frequency_eV": 5.43, "rms_fermi_velocity_1e5_m_per_s": 8.06, "resistivity_times_mean_free_path_1e-16_ohm_m2": 14.6, "lowest_plasma_frequency_eV": 4.98, "highest_plasma_frequency_eV": 6.25, "resistivity_times_mean_free_path_along_best_axis_1e-16_ohm_m2": 12.6, "resistivity_times_mean_free_path_along_worst_axis_1e-16_ohm_m2": 15.8}, "structure": {"cell": {"a": 4.819, "c": 7.066}, "sites": [["Ca", "2a", 0, 0, 0], ["Au", "2c", "1/3", "2/3", 0.25], ["In", "2d", "1/3", "2/3", 0.75]], "relaxed_in": "r²SCAN", "starting_structure": "a calculated one from the Open Quantum Materials Database"}, "ground_state": {"method": "r²SCAN", "program": "dft", "energy_above_hull_meV_per_atom": 43, "magnetic_order": "none"}, "notes_on_the_results": {"notes": ["The plasma frequency is 4.98 eV in the ab plane and 6.25 along c, with a root mean square of 5.43. On their own k-mesh, these sums have 0.41 states per eV and atom at the Fermi level.", "The resistivity times λ is 15.8 × 10⁻¹⁶ Ω m² in the ab plane and 12.6 along c, with a harmonic mean of 14.6.", "The remaining notes are on the crystal's structure and ground state.", "The crystal lies 43 meV per atom above another structure of this formula, a measured one (COD 1510059) in space group Pnma."]}, "run_times": {"this_property": ["r²SCAN single point with band energies, 2 runs (6 atoms, 384 k-points): 14 s (bands at 56 k-points) and 16 s (bands at 144 k-points) on 4 vCPUs (Intel Xeon).", "r²SCAN single point with band energies, 5 runs (6 atoms, 384 k-points): from 4 s (bands at 280 k-points) to 15 s (bands at 750 k-points) on 16 vCPUs, summing to 42 s.", "BoltzTraP2, band interpolation and Boltzmann transport, 4 runs (6 atoms, 6 bands): from 13 s (144 irreducible k-points) to 22 s (750 irreducible k-points) on 4 vCPUs (Intel Xeon), summing to 64 s.", "Together these used 17 vCPU-minutes."]}}